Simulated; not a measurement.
{"material": "amorphous Si₀.₇Ga₀.₃O₁.₈₅ on SiGe", "family": "amorphous insulators on silicon, germanium and other cubic channels", "design": {"channel": "SiGe", "host": "Si", "guest": "Ga", "share": 0.3, "nitrogen": 0}, "what": "one periodic stack of amorphous Si₀.₇Ga₀.₃O₁.₈₅ and SiGe(001), with two interfaces", "formula": "Ga14Ge44O103Si77", "method": "A stack is periodic, with two abrupt interfaces on SiGe(001), and has no native oxide, interlayer, hydrogen or fixed charge. The insulator has just enough extra anions to take the electrons of the faces' cut bonds. The channel is an unstrained, ordered cell of eight atoms, and not a random alloy. The insulator was melted and quenched between the faces by the learned potential PET-MAD, with every mass set to 25 u, under restraints that keep the channel whole, its back bonds free of anions, the anions apart and the film unpolarised. Then r²SCAN relaxed it for up to about eight steps at one k-point, with the channel's inner planes held, and lined up the two sides by the potentials at their atoms. The insulator's edges are medians over 6 cells of the glass alone, which PET-MAD quenched and r²SCAN relaxed. They are from PBE0 with 1/ε∞ of exact exchange, in one snapshot of PET-MAD's zero-point and 300 K vibrations. The channel's edges are HSE06's at r²SCAN's lattice, with the valence edge raised as spin–orbit coupling raises r²SCAN's. The code is our DFT code, but for the channel's lattice and spin–orbit shift and the glass's ε∞, which are VASP's.", "check_against_measurements": {"summary": "This method failed its check, against internal photoemission from one group on 12 channels and photoemission from seven groups on silicon. Between channels, a change in the insulator's conduction edge over the channel's valence edge was 0.68 eV off (root mean square), where 0.5 was allowed and predicting no change gives 0.70. A change of insulator was 0.69 eV off for electrons, against 0.64, and 0.87 for holes, against 0.92. Without silica, both were about twice as far off as predicting no change. Against internal photoemission, the conduction edges of insulators other than silica lay 0.5 eV too low on silicon, on average, and 0.5 eV too high on germanium. Barriers for holes were 0.7 eV too high on average, and Al₂O₃'s and HfO₂'s on silicon 0.9 to 2.3 eV too high. Nine of the alloy channels weren't compared, SiGe among them. The channel's gap, which the barrier for electrons subtracts, is unchecked, as are the density, the permittivity and the bonds.", "properties": {}}, "caveats": ["The potential feels no long-range field, and it sets where the ions near the interface end up, and so the interface's dipole. Melting eight pairs again in r²SCAN moved their mean barriers by up to 0.7 eV, and the standard errors leave that out.", "A stack has a gap if r²SCAN gives it over 0.3 eV at its one k-point. The others are averaged in, and the mean is unsound if they are the majority.", "By our own rule, a cell is partly crystallised if its cations' strongest Bragg peak is over half a perfect crystal's. Glassy ones have 0.15 to 0.4 of it, and some lie between.", "The hybrid's gaps of these glasses can miss those of real films by about 2 eV either way. Silica's is 9.9 eV against a measured 8.9 (Afanas'ev and Stesmans, 2000)."], "this_stack": {"electron_barrier_ev": 2.71, "hole_barrier_ev": 4.471, "r2scan_gap_at_one_k_point_ev": 0.933}, "mean_of_all_stacks": {"electron_barrier_ev": 2.395, "hole_barrier_ev": 4.782, "percent_with_a_gap": 70.0}, "partly_crystallised": false, "strongest_bragg_peak_of_the_cations": 0.156, "mean_atom_of_the_channel_faces": {"bonds_to_insulator_anions": 2.0, "bonds_to_insulator_cations": 0.0, "bonds_along_the_face": 0.0, "share_with_under_four_bonds": 0.062}, "largest_force_left_ev_angstrom": 0.111, "quench_ps": 13.8, "structure_from_learned_potential": {"lattice_angstrom": [[11.106, 0.0, 0.0], [0.0, 11.106, 0.0], [0.0, 0.0, 33.728]], "sites_fractional": [["Si", 0.017, 0.9983, 0.4081], ["Ge", 0.2218, 0.2301, 0.406], ["Si", 0.986, 0.4644, 0.4211], ["Ge", 0.2582, 0.736, 0.4122], ["Si", 0.52, 0.0388, 0.4183], ["Ge", 0.7362, 0.2339, 0.4005], ["Si", 0.5463, 0.5003, 0.4142], ["Ge", 0.7304, 0.7332, 0.4123], ["Si", 0.1086, 0.3763, 0.37], ["Ge", 0.3826, 0.1233, 0.3712], ["Si", 0.1223, 0.8578, 0.3701], ["Ge", 0.3906, 0.6067, 0.3742], ["Si", 0.6264, 0.3803, 0.3642], ["Ge", 0.8806, 0.108, 0.3679], ["Si", 0.6087, 0.8786, 0.3756], ["Ge", 0.8868, 0.6176, 0.3766], ["Si", 0.9981, 0.2464, 0.3286], ["Ge", 0.2474, 0.9953, 0.3308], ["Si", 0.9985, 0.7416, 0.3301], ["Ge", 0.2463, 0.4995, 0.3315], ["Si", 0.5002, 0.2489, 0.3285], ["Ge", 0.7368, 0.992, 0.3301], ["Si", 0.499, 0.7472, 0.3317], ["Ge", 0.7576, 0.5075, 0.3289], ["Si", 0.1223, 0.125, 0.2881], ["Ge", 0.3778, 0.375, 0.2881], ["Si", 0.1223, 0.625, 0.2881], ["Ge", 0.3778, 0.875, 0.2881], ["Si", 0.6223, 0.125, 0.2881], ["Ge", 0.8778, 0.375, 0.2881], ["Si", 0.6223, 0.625, 0.2881], ["Ge", 0.8778, 0.875, 0.2881], ["Si", 0.0027, 0.0, 0.247], ["Ge", 0.2472, 0.25, 0.247], ["Si", 0.0027, 0.5, 0.247], ["Ge", 0.2472, 0.75, 0.247], ["Si", 0.5027, 0.0, 0.247], ["Ge", 0.7472, 0.25, 0.247], ["Si", 0.5027, 0.5, 0.247], ["Ge", 0.7472, 0.75, 0.247], ["Si", 0.1223, 0.375, 0.2058], ["Ge", 0.3778, 0.125, 0.2058], ["Si", 0.1223, 0.875, 0.2058], ["Ge", 0.3778, 0.625, 0.2058], ["Si", 0.6223, 0.375, 0.2058], ["Ge", 0.8778, 0.125, 0.2058], ["Si", 0.6223, 0.875, 0.2058], ["Ge", 0.8778, 0.625, 0.2058], ["Si", 0.0027, 0.25, 0.1646], ["Ge", 0.2472, 0.0, 0.1646], ["Si", 0.0027, 0.75, 0.1646], ["Ge", 0.2472, 0.5, 0.1646], ["Si", 0.5027, 0.25, 0.1646], ["Ge", 0.7472, 0.0, 0.1646], ["Si", 0.5027, 0.75, 0.1646], ["Ge", 0.7472, 0.5, 0.1646], ["Si", 0.1223, 0.125, 0.1235], ["Ge", 0.3778, 0.375, 0.1235], ["Si", 0.1223, 0.625, 0.1235], ["Ge", 0.3778, 0.875, 0.1235], ["Si", 0.6223, 0.125, 0.1235], ["Ge", 0.8778, 0.375, 0.1235], ["Si", 0.6223, 0.625, 0.1235], ["Ge", 0.8778, 0.875, 0.1235], ["Si", 0.0021, 0.0053, 0.0814], ["Ge", 0.2427, 0.2492, 0.0826], ["Si", 0.9967, 0.5069, 0.0809], ["Ge", 0.2406, 0.7517, 0.0831], ["Si", 0.5007, 0.009, 0.0826], ["Ge", 0.7438, 0.2573, 0.0795], ["Si", 0.5012, 0.5025, 0.0836], ["Ge", 0.7459, 0.7584, 0.0829], ["Si", 0.1164, 0.3739, 0.0427], ["Ge", 0.3858, 0.1412, 0.0407], ["Si", 0.1211, 0.877, 0.0404], ["Ge", 0.3774, 0.6302, 0.0454], ["Si", 0.6154, 0.3908, 0.0383], ["Ge", 0.8835, 0.1366, 0.0398], ["Si", 0.6273, 0.8932, 0.0424], ["Ge", 0.8833, 0.6497, 0.04], ["Si", 0.0115, 0.2497, 0.9968], ["Ge", 0.2887, 0.9703, 0.0065], ["Si", 0.9808, 0.7969, 0.9941], ["Ge", 0.263, 0.4858, 0.0071], ["Si", 0.4974, 0.2702, 0.9953], ["Ge", 0.7645, 0.0079, 0.9974], ["Si", 0.502, 0.7613, 0.0091], ["Ge", 0.71, 0.5649, 0.0051], ["O", 0.0871, 0.4075, 0.9153], ["O", 0.4553, 0.0588, 0.7784], ["Si", 0.0157, 0.9774, 0.8672], ["Si", 0.4015, 0.8013, 0.621], ["O", 0.1176, 0.9194, 0.5554], ["O", 0.6288, 0.0917, 0.5466], ["O", 0.2682, 0.2069, 0.9167], ["O", 0.904, 0.872, 0.6927], ["Si", 0.1121, 0.1739, 0.6508], ["O", 0.903, 0.6426, 0.6605], ["O", 0.6667, 0.606, 0.8994], ["O", 0.7713, 0.4212, 0.5717], ["O", 0.1134, 0.1078, 0.4059], ["Si", 0.7537, 0.109, 0.5238], ["O", 0.1279, 0.6308, 0.8952], ["O", 0.7424, 0.7995, 0.6411], ["O", 0.996, 0.0167, 0.7472], ["O", 0.6906, 0.3002, 0.6818], ["O", 0.103, 0.1469, 0.6029], ["O", 0.4553, 0.1641, 0.6157], ["O", 0.5255, 0.8852, 0.6107], ["Si", 0.857, 0.8926, 0.48], ["Si", 0.5172, 0.1888, 0.7777], ["Si", 0.952, 0.3557, 0.9188], ["O", 0.3109, 0.4705, 0.9033], ["O", 0.1006, 0.0452, 0.8998], ["O", 0.2561, 0.1625, 0.658], ["O", 0.2644, 0.4421, 0.7041], ["O", 0.8628, 0.5999, 0.5468], ["Si", 0.617, 0.5595, 0.8568], ["Si", 0.8266, 0.7548, 0.6776], ["Ga", 0.0294, 0.0639, 0.5585], ["O", 0.5734, 0.4184, 0.8629], ["O", 0.3356, 0.8643, 0.4307], ["Ga", 0.2545, 0.181, 0.5733], ["O", 0.336, 0.8548, 0.6587], ["O", 0.9147, 0.848, 0.5208], ["O", 0.5479, 0.2117, 0.8244], ["Si", 0.978, 0.3361, 0.7591], ["Si", 0.8005, 0.5754, 0.9153], ["Si", 0.1824, 0.518, 0.9192], ["O", 0.7094, 0.4574, 0.7631], ["O", 0.4445, 0.0782, 0.6937], ["Si", 0.0813, 0.0792, 0.7807], ["O", 0.6379, 0.1907, 0.7499], ["O", 0.9593, 0.9354, 0.447], ["O", 0.7503, 0.6958, 0.7146], ["Si", 0.7215, 0.5441, 0.549], ["O", 0.7941, 0.5505, 0.9619], ["O", 0.4537, 0.0248, 0.4614], ["Si", 0.6366, 0.8992, 0.6463], ["Si", 0.3556, 0.4165, 0.5416], ["O", 0.457, 0.6664, 0.6281], ["Si", 0.7455, 0.2124, 0.7184], ["Si", 0.0282, 0.7322, 0.9056], ["O", 0.5793, 0.8715, 0.6887], ["Si", 0.4013, 0.1647, 0.6598], ["O", 0.6689, 0.5065, 0.507], ["O", 0.6756, 0.2043, 0.89], ["O", 0.545, 0.4807, 0.7045], ["O", 0.0999, 0.1575, 0.9718], ["Ga", 0.9029, 0.3007, 0.4882], ["O", 0.45, 0.3025, 0.6754], ["O", 0.1107, 0.5504, 0.6614], ["Ga", 0.0029, 0.7403, 0.549], ["O", 0.9302, 0.4279, 0.7938], ["O", 0.5706, 0.4523, 0.6277], ["O", 0.7411, 0.5557, 0.8299], ["O", 0.7485, 0.0638, 0.9471], ["O", 0.6276, 0.1375, 0.424], ["O", 0.3144, 0.803, 0.5827], ["O", 0.0999, 0.643, 0.5211], ["O", 0.778, 0.7873, 0.459], ["O", 0.2596, 0.9953, 0.9531], ["Si", 0.1418, 0.1582, 0.4819], ["O", 0.143, 0.1628, 0.5301], ["Si", 0.3285, 0.9479, 0.4699], ["O", 0.8781, 0.3771, 0.4386], ["O", 0.856, 0.4485, 0.8995], ["O", 0.9843, 0.4826, 0.6034], ["O", 0.1942, 0.5555, 0.9659], ["O", 0.0412, 0.0311, 0.8239], ["Si", 0.9317, 0.0123, 0.704], ["O", 0.4273, 0.2979, 0.7653], ["O", 0.2688, 0.4798, 0.5079], ["O", 0.0477, 0.7708, 0.9523], ["Ga", 0.6762, 0.563, 0.7264], ["O", 0.4051, 0.8531, 0.9845], ["O", 0.2071, 0.0295, 0.4712], ["O", 0.8761, 0.1109, 0.5506], ["O", 0.9714, 0.3813, 0.5293], ["O", 0.5937, 0.6694, 0.9865], ["O", 0.8743, 0.9889, 0.8763], ["O", 0.3625, 0.3724, 0.9855], ["O", 0.7706, 0.0081, 0.489], ["Ga", 0.4168, 0.7688, 0.8512], ["O", 0.3267, 0.0367, 0.5679], ["O", 0.374, 0.7747, 0.9018], ["O", 0.5299, 0.3982, 0.447], ["Si", 0.011, 0.6031, 0.6304], ["Si", 0.788, 0.4429, 0.8032], ["Ga", 0.3577, 0.3367, 0.9284], ["Si", 0.1694, 0.5698, 0.488], ["O", 0.0258, 0.0783, 0.6731], ["O", 0.223, 0.2578, 0.4583], ["Si", 0.1779, 0.1091, 0.9333], ["O", 0.0462, 0.4246, 0.7286], ["O", 0.5067, 0.2819, 0.9441], ["O", 0.9994, 0.1747, 0.4729], ["O", 0.3539, 0.8877, 0.8229], ["O", 0.6784, 0.0313, 0.6324], ["Si", 0.3455, 0.9621, 0.7814], ["O", 0.4613, 0.3309, 0.5239], ["Si", 0.5157, 0.5639, 0.6004], ["O", 0.0501, 0.836, 0.8732], ["O", 0.7412, 0.2457, 0.5001], ["O", 0.7553, 0.3186, 0.8263], ["O", 0.5035, 0.015, 0.9133], ["O", 0.2344, 0.6612, 0.4573], ["Si", 0.5759, 0.3807, 0.6686], ["Si", 0.128, 0.4317, 0.6887], ["O", 0.0863, 0.3117, 0.6637], ["O", 0.6312, 0.6194, 0.5769], ["O", 0.3247, 0.8757, 0.5112], ["O", 0.5171, 0.648, 0.838], ["O", 0.9306, 0.3312, 0.9668], ["O", 0.0714, 0.499, 0.4582], ["Ga", 0.5952, 0.364, 0.4962], ["Ga", 0.3971, 0.3831, 0.7231], ["O", 0.0616, 0.2261, 0.7758], ["O", 0.0353, 0.7143, 0.6012], ["Ga", 0.3978, 0.9082, 0.9289], ["O", 0.9399, 0.2295, 0.8972], ["Ga", 0.5663, 0.0635, 0.5943], ["O", 0.8044, 0.0865, 0.7035], ["Ga", 0.4246, 0.9147, 0.6998], ["Si", 0.2665, 0.9104, 0.5544], ["Si", 0.6359, 0.289, 0.8518], ["O", 0.6291, 0.6141, 0.4263], ["Ga", 0.8214, 0.1204, 0.9002], ["O", 0.5888, 0.1494, 0.9926], ["Ga", 0.5902, 0.1294, 0.9363], ["O", 0.3583, 0.8688, 0.7456], ["O", 0.8737, 0.8904, 0.9859], ["O", 0.8919, 0.682, 0.9032], ["Si", 0.9117, 0.4608, 0.5633], ["O", 0.4184, 0.5218, 0.5684], ["O", 0.2782, 0.3376, 0.5728], ["O", 0.8598, 0.2807, 0.7377], ["O", 0.2216, 0.0424, 0.777]]}, "structure_after_r2scan": {"lattice_angstrom": [[11.106, 0.0, 0.0], [0.0, 11.106, 0.0], [0.0, 0.0, 33.728]], "sites_fractional": [["Si", 0.021, 0.993, 0.4066], ["Ge", 0.2237, 0.2274, 0.4048], ["Si", 0.9881, 0.4619, 0.4189], ["Ge", 0.2603, 0.7321, 0.4102], ["Si", 0.5241, 0.0359, 0.4163], ["Ge", 0.7379, 0.2279, 0.3981], ["Si", 0.5472, 0.4986, 0.4119], ["Ge", 0.7318, 0.7297, 0.4119], ["Si", 0.1118, 0.3729, 0.3695], ["Ge", 0.3844, 0.1228, 0.3708], ["Si", 0.1247, 0.8529, 0.3691], ["Ge", 0.3917, 0.605, 0.373], ["Si", 0.6298, 0.3776, 0.3633], ["Ge", 0.8843, 0.1048, 0.3673], ["Si", 0.6126, 0.8754, 0.3758], ["Ge", 0.8865, 0.6165, 0.3768], ["Si", 0.9985, 0.2458, 0.3281], ["Ge", 0.2479, 0.9944, 0.3305], ["Si", 0.9976, 0.7405, 0.3295], ["Ge", 0.2463, 0.4986, 0.3305], ["Si", 0.5004, 0.2484, 0.3278], ["Ge", 0.7363, 0.991, 0.3297], ["Si", 0.5, 0.7471, 0.3311], ["Ge", 0.7588, 0.5068, 0.3283], ["Si", 0.1223, 0.125, 0.2881], ["Ge", 0.3778, 0.375, 0.2881], ["Si", 0.1223, 0.625, 0.2881], ["Ge", 0.3778, 0.875, 0.2881], ["Si", 0.6223, 0.125, 0.2881], ["Ge", 0.8778, 0.375, 0.2881], ["Si", 0.6223, 0.625, 0.2881], ["Ge", 0.8778, 0.875, 0.2881], ["Si", 0.0027, 0.0, 0.247], ["Ge", 0.2472, 0.25, 0.247], ["Si", 0.0027, 0.5, 0.247], ["Ge", 0.2472, 0.75, 0.247], ["Si", 0.5027, 0.0, 0.247], ["Ge", 0.7472, 0.25, 0.247], ["Si", 0.5027, 0.5, 0.247], ["Ge", 0.7472, 0.75, 0.247], ["Si", 0.1223, 0.375, 0.2058], ["Ge", 0.3778, 0.125, 0.2058], ["Si", 0.1223, 0.875, 0.2058], ["Ge", 0.3778, 0.625, 0.2058], ["Si", 0.6223, 0.375, 0.2058], ["Ge", 0.8778, 0.125, 0.2058], ["Si", 0.6223, 0.875, 0.2058], ["Ge", 0.8778, 0.625, 0.2058], ["Si", 0.0027, 0.25, 0.1646], ["Ge", 0.2472, 0.0, 0.1646], ["Si", 0.0027, 0.75, 0.1646], ["Ge", 0.2472, 0.5, 0.1646], ["Si", 0.5027, 0.25, 0.1646], ["Ge", 0.7472, 0.0, 0.1646], ["Si", 0.5027, 0.75, 0.1646], ["Ge", 0.7472, 0.5, 0.1646], ["Si", 0.1223, 0.125, 0.1235], ["Ge", 0.3778, 0.375, 0.1235], ["Si", 0.1223, 0.625, 0.1235], ["Ge", 0.3778, 0.875, 0.1235], ["Si", 0.6223, 0.125, 0.1235], ["Ge", 0.8778, 0.375, 0.1235], ["Si", 0.6223, 0.625, 0.1235], ["Ge", 0.8778, 0.875, 0.1235], ["Si", 0.0024, 0.0041, 0.0811], ["Ge", 0.2433, 0.2479, 0.0829], ["Si", 0.997, 0.5055, 0.0812], ["Ge", 0.2407, 0.7508, 0.0831], ["Si", 0.5002, 0.009, 0.0825], ["Ge", 0.7435, 0.2581, 0.0794], ["Si", 0.5017, 0.502, 0.0832], ["Ge", 0.7467, 0.7581, 0.0828], ["Si", 0.1169, 0.3723, 0.0429], ["Ge", 0.383, 0.1386, 0.0401], ["Si", 0.1194, 0.8725, 0.0393], ["Ge", 0.3763, 0.6291, 0.0449], ["Si", 0.6158, 0.3896, 0.037], ["Ge", 0.8817, 0.1352, 0.0395], ["Si", 0.6262, 0.8919, 0.0424], ["Ge", 0.8826, 0.6451, 0.0399], ["Si", 0.0118, 0.2482, 0.9975], ["Ge", 0.2869, 0.9677, 0.0059], ["Si", 0.9761, 0.7912, 0.9941], ["Ge", 0.2635, 0.4823, 0.0072], ["Si", 0.4978, 0.2658, 0.9954], ["Ge", 0.7627, 0.0043, 0.9975], ["Si", 0.5021, 0.7594, 0.009], ["Ge", 0.7121, 0.5642, 0.0032], ["O", 0.0795, 0.4122, 0.914], ["O", 0.4603, 0.047, 0.7762], ["Si", 0.0184, 0.9758, 0.8657], ["Si", 0.4081, 0.7853, 0.6177], ["O", 0.1251, 0.9066, 0.5531], ["O", 0.6358, 0.0831, 0.545], ["O", 0.2657, 0.2061, 0.9176], ["O", 0.9104, 0.8579, 0.6907], ["Si", 0.1195, 0.158, 0.6484], ["O", 0.9152, 0.6302, 0.6575], ["O", 0.6666, 0.6011, 0.8963], ["O", 0.7809, 0.409, 0.5693], ["O", 0.1165, 0.1033, 0.4054], ["Si", 0.7593, 0.1017, 0.5214], ["O", 0.1355, 0.6324, 0.895], ["O", 0.751, 0.7833, 0.6385], ["O", 0.0014, 0.0036, 0.7452], ["O", 0.6935, 0.282, 0.6781], ["O", 0.1088, 0.1318, 0.6005], ["O", 0.4646, 0.1493, 0.6136], ["O", 0.533, 0.8679, 0.6078], ["Si", 0.863, 0.8856, 0.4787], ["Si", 0.5243, 0.1759, 0.7755], ["Si", 0.9484, 0.354, 0.9199], ["O", 0.3091, 0.4653, 0.9028], ["O", 0.1005, 0.0451, 0.8987], ["O", 0.263, 0.1425, 0.6559], ["O", 0.269, 0.4266, 0.7028], ["O", 0.8667, 0.5893, 0.5435], ["Si", 0.6186, 0.5509, 0.854], ["Si", 0.8361, 0.7396, 0.6748], ["Ga", 0.033, 0.0517, 0.5557], ["O", 0.5757, 0.4095, 0.86], ["O", 0.3403, 0.8598, 0.4281], ["Ga", 0.2569, 0.1696, 0.5699], ["O", 0.3422, 0.8389, 0.6554], ["O", 0.9234, 0.8445, 0.5196], ["O", 0.5558, 0.2004, 0.8218], ["Si", 0.9802, 0.3261, 0.7552], ["Si", 0.8006, 0.5744, 0.9128], ["Si", 0.1819, 0.5157, 0.9187], ["O", 0.7072, 0.4441, 0.7613], ["O", 0.4546, 0.0605, 0.6906], ["Si", 0.0861, 0.0698, 0.7781], ["O", 0.6444, 0.1753, 0.7473], ["O", 0.9646, 0.9283, 0.4455], ["O", 0.7595, 0.6769, 0.7111], ["Si", 0.728, 0.5312, 0.5468], ["O", 0.8005, 0.5756, 0.9601], ["O", 0.4582, 0.0204, 0.4595], ["Si", 0.6431, 0.8805, 0.6436], ["Si", 0.3585, 0.4041, 0.5379], ["O", 0.46, 0.6493, 0.6248], ["Si", 0.7501, 0.1975, 0.7152], ["Si", 0.0288, 0.7276, 0.9038], ["O", 0.5841, 0.8502, 0.6855], ["Si", 0.408, 0.1473, 0.6573], ["O", 0.672, 0.4935, 0.5052], ["O", 0.676, 0.198, 0.8888], ["O", 0.5509, 0.4653, 0.7007], ["O", 0.0966, 0.154, 0.9718], ["Ga", 0.9065, 0.2936, 0.4854], ["O", 0.4536, 0.2861, 0.6729], ["O", 0.122, 0.5363, 0.6577], ["Ga", 0.0219, 0.7433, 0.5473], ["O", 0.9312, 0.4185, 0.7896], ["O", 0.5724, 0.4338, 0.624], ["O", 0.743, 0.546, 0.8272], ["O", 0.747, 0.0563, 0.9463], ["O", 0.631, 0.1353, 0.423], ["O", 0.3223, 0.7904, 0.5791], ["O", 0.1077, 0.637, 0.5193], ["O", 0.7841, 0.7786, 0.4588], ["O", 0.2566, 0.9917, 0.9524], ["Si", 0.1435, 0.1497, 0.4792], ["O", 0.1448, 0.1503, 0.5276], ["Si", 0.3338, 0.9427, 0.4672], ["O", 0.8817, 0.3726, 0.4364], ["O", 0.8441, 0.4389, 0.9015], ["O", 0.9949, 0.4745, 0.5994], ["O", 0.1937, 0.55, 0.9656], ["O", 0.0489, 0.0248, 0.822], ["Si", 0.9382, 0.9982, 0.7018], ["O", 0.4362, 0.2857, 0.7626], ["O", 0.2716, 0.4706, 0.505], ["O", 0.0365, 0.7613, 0.9513], ["Ga", 0.6806, 0.5477, 0.7234], ["O", 0.405, 0.8517, 0.984], ["O", 0.2114, 0.0221, 0.4688], ["O", 0.8813, 0.1025, 0.5485], ["O", 0.979, 0.3734, 0.5257], ["O", 0.5926, 0.6672, 0.986], ["O", 0.8765, 0.99, 0.8733], ["O", 0.3613, 0.3662, 0.9856], ["O", 0.7753, 0.0003, 0.4869], ["Ga", 0.4201, 0.7621, 0.8495], ["O", 0.3316, 0.0263, 0.5654], ["O", 0.3782, 0.7716, 0.9], ["O", 0.5281, 0.397, 0.445], ["Si", 0.0228, 0.5923, 0.6271], ["Si", 0.7901, 0.4325, 0.8009], ["Ga", 0.3579, 0.334, 0.9288], ["Si", 0.1741, 0.5636, 0.4855], ["O", 0.032, 0.0639, 0.6709], ["O", 0.2245, 0.2522, 0.4574], ["Si", 0.1756, 0.1071, 0.9332], ["O", 0.0476, 0.4135, 0.7242], ["O", 0.5074, 0.2788, 0.9441], ["O", 0.0008, 0.1658, 0.4707], ["O", 0.355, 0.8772, 0.8201], ["O", 0.6857, 0.0133, 0.6306], ["Si", 0.3492, 0.9517, 0.7785], ["O", 0.4616, 0.3163, 0.5197], ["Si", 0.5203, 0.5478, 0.5971], ["O", 0.0521, 0.8352, 0.873], ["O", 0.7462, 0.2373, 0.4976], ["O", 0.7611, 0.3094, 0.825], ["O", 0.4994, 0.0132, 0.9129], ["O", 0.2403, 0.6554, 0.4552], ["Si", 0.5793, 0.3635, 0.6651], ["Si", 0.1347, 0.4182, 0.6855], ["O", 0.0965, 0.2966, 0.6607], ["O", 0.6377, 0.6046, 0.5753], ["O", 0.3312, 0.8679, 0.5081], ["O", 0.5165, 0.6383, 0.8357], ["O", 0.9314, 0.3337, 0.9683], ["O", 0.074, 0.4966, 0.4559], ["Ga", 0.596, 0.3546, 0.4929], ["Ga", 0.4034, 0.3694, 0.7204], ["O", 0.0636, 0.2159, 0.7721], ["O", 0.0472, 0.7066, 0.5992], ["Ga", 0.3956, 0.9043, 0.9281], ["O", 0.9394, 0.2253, 0.8999], ["Ga", 0.5757, 0.0495, 0.5924], ["O", 0.8106, 0.0717, 0.7011], ["Ga", 0.4304, 0.8977, 0.6968], ["Si", 0.275, 0.8993, 0.5515], ["Si", 0.64, 0.2801, 0.8499], ["O", 0.628, 0.6126, 0.4254], ["Ga", 0.8219, 0.1153, 0.9002], ["O", 0.5877, 0.1436, 0.9918], ["Ga", 0.5898, 0.1258, 0.9355], ["O", 0.3629, 0.8575, 0.7429], ["O", 0.8704, 0.8862, 0.986], ["O", 0.897, 0.6704, 0.8961], ["Si", 0.9197, 0.4533, 0.5597], ["O", 0.4255, 0.5078, 0.5641], ["O", 0.2825, 0.3256, 0.5697], ["O", 0.8622, 0.271, 0.7336], ["O", 0.2262, 0.0331, 0.7733]]}, "definitions": "The barrier for holes is the channel's valence edge less the insulator's, and that for electrons is the insulator's conduction edge less the channel's. By our own rule, the glass's valence edge passes over one filled level for every 20 anions, which in oxides usually puts it 0.2 to 0.7 eV under the highest, and with nitrogen can put it further. Its conduction edge passes over up to as many empty levels that are spread over fewer than ten atoms.", "run_times": ["r²SCAN and HSE06 on the channel's crystal in our DFT code (8 atoms): 40 s on 16 vCPUs (AMD EPYC).", "melt, quench and vibrations of the glass with PET-MAD, 6 runs (114 atoms): 1,283 to 2,801 s each on 4 vCPUs (AMD EPYC, Intel Xeon).", "r²SCAN relaxation of the glass in our DFT code, 6 runs (114 atoms): 145 to 784 s each on 16 vCPUs (AMD EPYC, Intel Xeon).", "levels of the glass in our DFT code, once with HSE06 and twice with dielectric-dependent PBE0, 6 runs (114 atoms): 273 to 791 s each on 16 vCPUs (AMD EPYC, Intel Xeon).", "melt and quench of the insulator on the channel with PET-MAD, 10 runs (238 atoms): 671 to 2,438 s each on 16 vCPUs (AMD EPYC, Intel Xeon).", "r²SCAN relaxation of the stack in our DFT code, 10 runs (238 atoms): 186 to 750 s each on 16 vCPUs (AMD EPYC, Intel Xeon)."]}